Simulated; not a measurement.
{"formula": "Pb2YSbO6", "space_group": "C2/m", "property": "orbital make-up of the electronic states", "method": {"name": "r²SCAN, with Löwdin's projections of the states", "program": "our DFT code", "known_error": "In our tests on 61 crystals, our DFT code and VASP agreed within 0.05 eV on a centre and 1 point on a share nine times in ten, but another choice of orbitals often changes a share by 10 to 60% of itself, and typically moves a centre by 0.1 eV, or by 0.3 for an early metal's d and 0.7 for a metal's p."}, "notes": ["Our DFT code projects the states on free atoms' orbitals, made orthogonal by Löwdin's method, and our own script averages over energy, so counts and shares are approximate.", "A shell's centre is the mean energy of the middle 80% of its filled states, over all its element's atoms, and its marks are the means around their 10% and 90% points. Its count includes its share of the bonds, so a formally empty shell has one too.", "What a shell has below the lowest energy that is counted, as in the 2s bands of N, O and F, is left out, so its count can be short.", "Energies are from the valence-band top, and states are counted down to −12 eV, or −17 for Pb 6s and Sb 5s. A shell may have gaps between its marks, so its centre is a mean and needn't be a level. Weight in a distant band can pull a mark far out, and the centre too.", "The shares of the highest filled and the lowest empty state are means over any states that are degenerate with them. Those within 0.3 eV can differ, since a flatter band nearby can outweigh that state.", "The rest of the states lies in shells that aren't named, such as most elements' outer s, or in no orbital, as between the atoms. Most metals' empty p shells aren't projected on, so their neighbours' counts and shares take in part of that weight.", "The d shell of Y is wide enough to take in part of the neighbours' states, so its weight in the filled states can be too high.", "These states are calculated without spin–orbit coupling, which would split Pb 6p and Sb 5p.", "The remaining notes are on the crystal's structure and ground state.", "A real form can lie above another if it is made at high pressure or temperature. DFT can also misrank two forms, as r²SCAN puts rutile above anatase, and hcp Co above bcc.", "The gap in r²SCAN is typically 20 to 30% too narrow, by our tests.", "With spin–orbit coupling a gap in r²SCAN is usually too narrow, so it needn't be nearer the real one than the gap without."], "values": {"filled_shells": {"Pb 6s": {"electrons_per_atom": 1.9, "centre_eV": -5.7, "lower_mark_eV": -7.4, "upper_mark_eV": -0.5}, "Pb 6p": {"electrons_per_atom": 0.9, "centre_eV": -2.88, "lower_mark_eV": -4.4, "upper_mark_eV": -1.5}, "Y 4d": {"electrons_per_atom": 1.3, "centre_eV": -3.42, "lower_mark_eV": -7.1, "upper_mark_eV": -1.3}, "Sb 5s": {"electrons_per_atom": 0.7, "centre_eV": -7.85, "lower_mark_eV": -8.1, "upper_mark_eV": -7.1}, "Sb 5p": {"electrons_per_atom": 1.0, "centre_eV": -4.59, "lower_mark_eV": -5.4, "upper_mark_eV": -3.9}, "O 2p": {"electrons_per_atom": 5.0, "centre_eV": -2.27, "lower_mark_eV": -5.3, "upper_mark_eV": -0.7}}, "shares_within_0.3_eV_of_the_valence_band_top_percent": {"O 2p": 79, "Pb 6s": 17, "Pb 6p": 1, "Y 4d": 1, "the rest": 2}, "shares_within_0.3_eV_of_the_conduction_band_bottom_percent": {"Pb 6p": 73, "O 2p": 8, "Y 4d": 4, "the rest": 15}, "shares_of_the_highest_filled_state_percent": {"O 2p": 76, "Pb 6s": 21, "Pb 6p": 1, "the rest": 1}, "shares_of_the_lowest_empty_state_percent": {"Pb 6p": 74, "O 2p": 6, "Y 4d": 4, "the rest": 16}}, "structure": {"cell": {"a": 10.034, "b": 5.853, "c": 5.955, "beta": 124.88}, "sites": [["Pb", "4i", 0.2452, 0, 0.7221], ["Y", "2a", 0, 0, 0], ["Sb", "2d", 0, 0.5, 0.5], ["O", "4i", 0.267, 0, 0.1945], ["O", "8j", 0.0478, 0.2604, 0.3161]], "relaxed_in": "r²SCAN", "starting_structure": "a calculated one from the Materials Project"}, "ground_state": {"method": "r²SCAN", "program": "our DFT code", "energy_above_hull_meV_per_atom": 21, "magnetic_order": "none"}, "notes_on_the_results": {"notes": ["The remaining notes are on the crystal's structure and ground state.", "Another structure of this formula, a measured one (COD 4338415) in space group C2/c, lies 9 meV per atom below the crystal."]}, "run_times": {"this_property": ["Our DFT code, r²SCAN single point with density of states (10 atoms, 6×6×6 k-mesh, 13×13×13 k-mesh for the density of states): 30 s on 16 vCPUs (AMD EPYC)."]}}